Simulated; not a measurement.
{"formula": "SrBi2Te4", "space_group": "R-3m", "property": "band gap", "method": {"name": "HSE06, without phonons or spin–orbit coupling, but for the values that name the coupling", "program": "dft", "known_error": "In our tests on 56 compounds of Tl, Pb or Bi, HSE06 without spin–orbit coupling missed the measured gap by 0.5 eV on average, and was usually too wide."}, "notes": ["The change that spin–orbit coupling makes to the gap is from HSE06 made self-consistent with it.", "The gap with the coupling is the one to compare with measurement.", "In our tests on 16 gaps under 4 eV, HSE06 with the coupling was 0.2 eV narrower than measured on average, and it can be 1 eV narrower in an ionic crystal."], "caution": "Some of these results are doubtful; see the notes after them.", "values": {"band_gap_eV": 1.12, "gap_type": "direct", "valence_top_at": "Γ", "conduction_bottom_at": "Γ", "least_direct_gap_eV": 1.12, "band_gap_with_spin_orbit_eV": 0.08, "least_direct_gap_with_spin_orbit_eV": 0.08}, "structure": {"cell": {"a": 4.482, "c": 43.178}, "sites": [["Sr", "3a", 0, 0, 0], ["Bi", "6c", 0, 0, 0.4273], ["Te", "6c", 0, 0, 0.1322], ["Te", "6c", 0, 0, 0.2864]], "relaxed_in": "r²SCAN+rVV10", "starting_structure": "a calculated one, made by putting other elements into a structure from the Materials Project or the Crystallography Open Database and relaxing it with the learned potential PET-OMat"}, "ground_state": {"method": "r²SCAN+rVV10", "program": "dft", "energy_above_hull_meV_per_atom": 39, "band_gap_eV": 0.91, "band_gap_with_spin_orbit_eV": 0.0, "magnetic_order": "none"}, "notes_on_the_results": {"notes": ["In so narrow a gap the coupling may have inverted the bands, which this calculation doesn't check."]}, "run_times": {"this_property": ["HSE06 single point with band energies, 2 runs (7 atoms, bands at 1 k-point): 26 s (64 k-points) and 34 s (100 k-points) on 16 vCPUs (AMD EPYC).", "HSE06+SOC single point (7 atoms, 64 k-points): 4.4 min on 16 vCPUs (AMD EPYC).", "HSE06+SOC single point with band energies, 3 runs (7 atoms, 64 k-points, bands at 3 k-points): 3.1 to 4.9 min each on 32 vCPUs (AMD EPYC), summing to 11 min.", "Together these used 7.5 vCPU-hours."]}}